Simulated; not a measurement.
{"formula": "Rb2MnCr2Se6", "space_group": "C2/m", "property": "refractive index and optical absorption", "method": {"name": "r²SCAN+rVV10 by independent particles, moved to HSE06's gap, without excitons, local fields, phonons or spin–orbit coupling", "program": "dft", "known_error": "We have no test on magnets, and in our tests on 54 other crystals with direct gaps over 1.2 eV, it missed the refractive index measured below the gap by 3% on average."}, "notes": ["In a magnet one shift for all transitions is crude, and those within an ion's own shell, which colour many such crystals, are missing.", "HSE06 can open a false gap in a magnetic chalcogenide, pnictide or intermetallic compound of V, Cr, Fe, Co or Ni that is really a metal, or make a real gap far too wide: in one of our tests three times the measured one.", "The onsets share the error of HSE06's gap. In our tests on 44 magnetic insulators of 3d metals, HSE06 missed the measured gap, mostly an edge of absorption, by 0.7 eV on average, and was usually too wide.", "Coordinates of k are in the reciprocal axes of the conventional cell.", "The remaining notes are on the crystal's structure and ground state.", "Without a U, the gap in r²SCAN+rVV10 of a compound with moments on an open d shell can be several times too narrow.", "r²SCAN+rVV10 can choose the wrong magnetic order, or give one to a crystal that really has none."], "caution": "Some of these results are doubtful; see the notes after them.", "structure": {"cell": {"a": 6.423, "b": 11.119, "c": 8.195, "beta": 105.41}, "sites": [["Rb", "4g", 0, 0.168, 0], ["Mn", "2c", 0, 0, 0.5], ["Cr", "4h", 0, 0.3324, 0.5], ["Se", "4i", 0.2739, 0, 0.3283], ["Se", "8j", 0.2243, 0.1631, 0.6717]], "relaxed_in": "r²SCAN+rVV10", "starting_structure": "a calculated one from the Alexandria database"}, "values": {"refractive_index_at_long_wavelengths": 3.11, "electronic_permittivity": 9.68, "refractive_index_at_589_nm": 3.1, "refractive_index_at_589_nm_by_polarisation": {"perpendicular to the ab plane": 2.83, "along a": 3.23, "along b": 3.27}, "birefringence_at_long_wavelengths": 0.64, "birefringence_at_589_nm": 0.438, "abbe_number": null, "onset_of_direct_absorption_at_1_per_μm_eV": 0.84, "onset_above_band_gap_eV": 0.28, "onset_of_direct_absorption_at_10_per_μm_eV": 1.43, "direct_absorption_at_589_nm_per_μm": 14, "efficiency_of_an_ideal_solar_cell_0.5_μm_thick_by_direct_absorption_percent": 14.2}, "ground_state": {"method": "r²SCAN+rVV10", "program": "dft", "energy_above_hull_meV_per_atom": 6, "magnetic_order": "ferromagnetic", "kind_of_order_is_decided_in_this_method": false}, "notes_on_the_results": {"notes": ["Every transition is moved up by 0.12 eV, which makes the least direct gap 0.72 eV, as in HSE06. The band gap in HSE06 is 0.56 eV, and without phonons nothing is absorbed between the two.", "The transition across r²SCAN+rVV10's least direct gap, at the zone-boundary point k = (0, 0, 0.5), is forbidden or nearly so: its Kane energy 2|p|²/m is under 0.01 eV. The first transition at that point whose mean Kane energy is 1 eV or more lies 1.05 eV higher.", "Some polarisation reaches 1 per μm at 0.81 eV, and at 0.90 eV all of them do, a spread of 0.08 eV. The first polarisation lies at 6° from a and the last perpendicular to the ab plane, 83° apart.", "Up to 8 eV, the mean ε₂, smoothed by 0.1 eV, has peaks of 6.0 at 1.7 eV, 8.5 at 2.5 eV and 7.0 at 4.1 eV.", "Light of 589 nm lies above the direct gap, so the index there is the real part of a complex one, which we haven't tested and which can change fast with the wavelength. The mean index rises by 0.0267 from 656 to 486 nm, for an Abbe number of 79.0, which doesn't count, since the crystal absorbs at or near those wavelengths.", "Sunlight (AM1.5G) offers 64.6 mA/cm² above the band gap of 0.56 eV, of which a film 500 nm thick on a mirror, with no reflection at its front, absorbs 53.9 by direct transitions. With only the radiative loss of a perfect absorber with that gap, a film's efficiency would be 14.2%.", "The remaining notes are on the crystal's structure and ground state.", "The magnetic order is undecided, since the lowest states are too close to rank with confidence.", "The gap depends on the order: in r²SCAN+rVV10 and on the same k-points, another state, with opposed spins and no net moment, has a gap that is 0.11 eV wider."]}, "run_times": {"this_property": ["HSE06 single point with band energies, 2 runs (11 atoms, 30 k-points, bands at 7 k-points, spin-polarised): 36 to 79 s each on 16 vCPUs.", "PBEsol+U single point, 6 runs (11 atoms, 12 k-points, spin-polarised): 13 to 18 s each on 4 vCPUs, summing to 94 s.", "PBEsol+U search for the lowest filling of the orbitals (11 atoms, 12 k-points, spin-polarised, light settings): 17 s on 4 vCPUs (AMD EPYC).", "r²SCAN+rVV10 single point with independent-particle optics (11 atoms, 192 k-points, 150 bands, k·p interpolation between the k-points, spin-polarised): 67 s on 16 vCPUs (AMD EPYC).", "r²SCAN+rVV10 single point with independent-particle optics (11 atoms, 192 k-points, 1 k-point for the optics, 32 empty bands, spin-polarised): 94 s on 16 vCPUs (Intel Xeon).", "Together these used 81 vCPU-minutes."]}}